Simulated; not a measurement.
{"material": "amorphous Hf₅₀Lu₃₉Si₁₁ oxynitride with 13% N", "nominal_atomic_percent": {"Hf": 18.55, "Lu": 14.47, "N": 8.18, "O": 54.72, "Si": 4.08}, "how_its_cells_were_made": "The learned potential PET-MAD-S 1.6 cooled 6 melts of about 97 atoms (starting temperature 4300 to 4500 K) at 95 to 99 K/ps, with its pressure corrected to DFT's, to 45% of their starting temperature, and then to 300 K in a few ps. VASP, in r²SCAN+rVV10 without spin, then relaxed each glass's atoms and volume at 0 K. Springs kept the hot anions from pairing. So fast a quench leaves more disorder than a real glass has, and the composition may really crystallise or unmix.", "cells": 6, "density": {"method": "The volume that VASP's r²SCAN+rVV10 gave after the learned potential's quench.", "known_error": "It was 4% from the measured density (root mean square) in 45 oxide glasses and dense films.", "g_per_cm3": 8.92}, "thermal_conductivity": {"method": "Calculated by the harmonic theory of Allen and Feldman, in r²SCAN+rVV10 without spin, by our plane-wave PAW DFT code. That relaxed each cell's atoms again at its volume, to 0.003 eV/Å, and found its force constants by perturbation theory, at 500 eV and Γ. They were interpolated to 4×4×4 wavevectors, with the long-ranged forces of the Born charges. A mode's diffusivity sums its couplings to the others by the heat flux, and we gave that sum's delta function a Gaussian's standard deviation of 1.1 to 1.2 meV, which is four spacings of the lower half of the modes. The modes have Bose–Einstein statistics, and the structure is frozen at every temperature. Anharmonicity, the long free paths of sound waves, any electrons' heat and a film's interfaces are left out.", "known_error": "It usually reads low, and it failed its check on films. For about 55 bulk oxide glasses at room temperature, it gave a median 0.8 of the measured value, and 0.65 to 1.1 for eight in ten. About a quarter of those were measured as diffusivities, which we multiplied by our own heat capacities. For 19 oxide and nitride films the median was 0.8 too, but that range was 0.5 to 1.6, and it predicted the changes between one laboratory's films no better than assuming none. In–Zn and In–Ga–Zn oxides read 0.45 to 0.75, and no oxide of Hf or Zr could be checked. Other temperatures are nearly unchecked, and the cold values can be much lower still, as Si₃N₄'s was at 100 K.", "numerical_tests": "In tests on three to fourteen oxide cells each, other k-points, a higher cutoff or HSE06 moved the value at 300 K by under 2%. Twice the atoms moved Al₂O₃'s by 2%, and SiO₂'s by −1 ± 8%. VASP's force constants, with our own sum, agreed within 3% in two cells.", "at_300_k_w_per_m_k": 0.725, "its_standard_error_over_the_cells": 0.02, "by_cell_at_300_k_w_per_m_k": {"1": 0.712, "2": 0.764, "3": 0.775, "4": 0.704, "5": 0.725, "6": 0.672}, "thermal_diffusivity_at_300_k_mm2_per_s": 0.299, "by_temperature_w_per_m_k": {"100 K": 0.377, "150 K": 0.506, "200 K": 0.604, "250 K": 0.675, "300 K": 0.725, "400 K": 0.788, "500 K": 0.823, "600 K": 0.844}}, "minimum_thermal_conductivity": {"method": "Cahill and Pohl's formula, for comparison, with the speeds of sound from Voigt's averages of VASP's r²SCAN+rVV10 elastic constants. For those a learned potential proposed how the ions follow a strain.", "known_error": "For about 75 oxides and nitrides, the value at 300 K was a median 1.0 times the measured one, and 0.7 to 1.6 for eight in ten. Such cells' Young's moduli average about a fifth under the measured ones, so the speeds are probably a tenth low.", "longitudinal_and_transverse_speeds_km_per_s": [4.65, 2.46], "at_300_k_w_per_m_k": 0.88, "at_high_temperature_w_per_m_k": 0.97}, "thermodynamics": {"method": "Our harmonic sums over the same r²SCAN+rVV10 modes of our DFT code, at constant volume.", "known_error": "They weren't checked against measurements. They leave out anharmonicity, expansion, the glass transition and the configurational entropy.", "heat_capacity_j_per_g_k": {"100 K": 0.121, "150 K": 0.174, "200 K": 0.216, "250 K": 0.248, "300 K": 0.271, "400 K": 0.302, "500 K": 0.319, "600 K": 0.33}, "vibrational_entropy_at_300_k_j_per_k_and_mole_of_atoms": 21.1, "zero_point_energy_mev_per_atom": 68.0}, "vibrations": {"method": "Our sums over the same harmonic r²SCAN+rVV10 modes and Allen–Feldman diffusivities of our DFT code, with the cells pooled. A participation ratio is 1 where all atoms share a mode's energy equally.", "known_error": "They weren't checked against measurements. In four cells of various glasses, VASP's wavenumbers agreed within about 5 cm⁻¹ (root mean square). So small a cell describes the lowest band poorly, and overstates a localised mode's participation ratio.", "columns": ["per cent of the modes", "their mean diffusivity in mm²/s", "per cent of the conductivity at 300 K", "their mean participation ratio at Γ", "per cent of the infrared intensity at Γ, by the Born charges of every cell"], "by_wavenumber_per_cm": {"0 to 100": [12.1, 0.466, 24.6, 0.22, 1.0], "100 to 200": [20.2, 0.317, 27.1, 0.28, 4.8], "200 to 300": [13.2, 0.214, 11.1, 0.31, 18.0], "300 to 400": [13.0, 0.272, 12.4, 0.3, 23.7], "400 to 500": [13.4, 0.286, 11.6, 0.3, 19.4], "500 to 600": [11.7, 0.267, 8.0, 0.28, 12.6], "600 to 700": [7.3, 0.262, 4.0, 0.23, 6.1], "700 to 800": [4.0, 0.114, 0.8, 0.11, 3.9], "800 to 900": [2.5, 0.067, 0.2, 0.05, 4.1], "900 to 1000": [2.0, 0.059, 0.1, 0.04, 4.2], "1000 to 1100": [0.8, 0.044, 0.0, 0.03, 2.0], "1100 to 1200": [0.1, 0.073, 0.0, 0.02, 0.2]}}, "dielectric_response": {"method": "Perturbation theory in r²SCAN+rVV10 by our DFT code, on a shifted 2×2×2 mesh, with the ions' part from the harmonic modes at Γ. One soft mode can dominate that part in a cell, so these are medians over every cell.", "known_error": "These weren't themselves checked against measurements. In 356 oxide cells both constants were a median 2% above those of a method in VASP, whose static constant erred by about 25% against measured oxides. That one was 1.6 to 1.8 times too high for five of nine films with much La or Zr, and only 0.4 to 0.6 of the four highest measured constants, those of Nb₂O₅, SrTa₂O₆, LaLuO₃ and a bismuth borate.", "electronic_dielectric_constant": 4.33, "static_dielectric_constant": 18.0, "mean_born_charges_e": {"Hf": 4.79, "Lu": 3.72, "N": -2.86, "O": -2.43, "Si": 3.41}}, "run_times": ["r²SCAN+rVV10 relaxation, perturbation theory with a field and Allen–Feldman sums in our DFT code, 6 runs (97 atoms): 816 to 1,038 s each on 16 vCPUs (AMD EPYC, Intel Xeon)."]}